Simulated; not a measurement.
{"formula": "Zr2NbIn", "space_group": "P4/mmm", "property": "orbital make-up of the electronic states", "method": {"name": "r²SCAN, with Löwdin's projections of the states", "program": "our DFT code", "known_error": "In our tests on 61 crystals, our DFT code and VASP agreed within 0.05 eV on a centre and 1 point on a share nine times in ten, but another choice of orbitals often changes a share by 10 to 60% of itself, and typically moves a centre by 0.1 eV, or by 0.3 for an early metal's d and 0.7 for a metal's p."}, "notes": ["Our DFT code projects the states on free atoms' orbitals, made orthogonal by Löwdin's method, and our own script averages over energy, so counts and shares are approximate.", "A shell's centre is the mean energy of the middle 80% of its filled states, over all its element's atoms, and its marks are the means around their 10% and 90% points. Its count includes its share of the bonds, so a formally empty shell has one too.", "Energies are from the Fermi level, and states are counted down to −17 eV. A shell may have gaps between its marks, so its centre is a mean and needn't be a level. Weight in a distant band can pull a mark far out, and the centre too.", "Densities of states are of both spins, and are converged to about 5%, except beside narrow peaks and in dips. Those at the Fermi level are averaged over about 0.1 eV, so beside a steep edge they take in its tail.", "The rest of the states lies in shells that aren't named, such as most elements' outer s, or in no orbital, as between the atoms. Most metals' empty p shells aren't projected on, so their neighbours' counts and shares take in part of that weight.", "These states are calculated without spin–orbit coupling, which would split In 5p."], "structure": {"cell": {"a": 3.558, "c": 6.74}, "sites": [["Zr", "2g", 0, 0, 0.2329], ["Nb", "1c", 0.5, 0.5, 0], ["In", "1d", 0.5, 0.5, 0.5]], "relaxed_in": "r²SCAN", "starting_structure": "a calculated one from the Alexandria database"}, "values": {"filled_shells": {"Zr 4d": {"electrons_per_atom": 3.0, "centre_eV": -1.35, "lower_mark_eV": -3.5, "upper_mark_eV": -0.3}, "Nb 4d": {"electrons_per_atom": 4.3, "centre_eV": -1.14, "lower_mark_eV": -2.6, "upper_mark_eV": -0.2}, "In 5s": {"electrons_per_atom": 1.1, "centre_eV": -5.88, "lower_mark_eV": -7.4, "upper_mark_eV": -3.1}, "In 5p": {"electrons_per_atom": 2.3, "centre_eV": -2.17, "lower_mark_eV": -5.1, "upper_mark_eV": -0.4}}, "states_at_the_fermi_level_per_eV_per_atom": 0.87, "mean_states_per_eV_per_atom_in_ranges_from_the_fermi_level": {"−1.5 to 0 eV": 1.3, "−0.3 to 0 eV": 1.24, "0 to 0.3 eV": 0.73, "0 to 1.5 eV": 0.59}, "shares_at_the_fermi_level_percent": {"Zr 4d": 42, "Nb 4d": 36, "In 5p": 14, "In 5s": 1, "the rest": 7}, "states_at_the_fermi_level_per_eV_per_atom_of_its_element": {"Zr 4d": 0.74, "Nb 4d": 1.27, "In 5s": 0.018, "In 5p": 0.48}}, "ground_state": {"method": "r²SCAN", "program": "our DFT code", "energy_above_hull_meV_per_atom": 42, "magnetic_order": "none"}, "notes_on_the_results": {"notes": ["Within 1.5 eV of the Fermi level the density of states, per eV and atom and averaged over about 0.1 eV, is highest (1.80) at −0.50 eV. It stays above half of that from −0.97 to −0.03 eV. Within 1.5 eV of the Fermi level it is lowest (0.39) at +0.95 eV."]}, "run_times": {"this_property": ["Our DFT code, r²SCAN single point with density of states (4 atoms, 600 k-points, 3,240-point k-mesh for the density of states): 28 s on 4 vCPUs (AMD EPYC)."]}}